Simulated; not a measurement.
{"material": "amorphous Si₀.₇Zr₀.₃O₁.₄₅N₀.₃₆ on InP", "family": "amorphous insulators on silicon, germanium and other cubic channels", "design": {"channel": "InP", "host": "Si", "guest": "Zr", "share": 0.3, "nitrogen": 0.2}, "what": "one periodic stack of amorphous Si₀.₇Zr₀.₃O₁.₄₅N₀.₃₆ and InP(001), with two interfaces", "formula": "In48Zr17N22O91P40Si39", "method": "A stack is periodic, with two abrupt interfaces on InP(001), and has no native oxide, interlayer, hydrogen or fixed charge. Both of the channel's faces end in In. The insulator has just enough extra anions to take the electrons of the faces' cut bonds. The insulator was melted and quenched between the faces by the learned potential PET-MAD, with every mass set to 25 u, under restraints that keep the channel whole, its back bonds free of anions, the anions apart and the film unpolarised. Then r²SCAN relaxed it for up to about eight steps at one k-point, with the channel's inner planes held, and lined up the two sides by the potentials at their atoms. The insulator's edges are medians over 6 cells of the glass alone, which PET-MAD quenched and r²SCAN relaxed. They are from PBE0 with 1/ε∞ of exact exchange, in one snapshot of PET-MAD's zero-point and 300 K vibrations. The channel's edges are HSE06's at r²SCAN's lattice, with the valence edge raised as spin–orbit coupling raises r²SCAN's. The code is our DFT code, but for the channel's lattice and spin–orbit shift and the glass's ε∞, which are VASP's.", "check_against_measurements": {"summary": "This method failed its check, against internal photoemission from one group on 12 channels and photoemission from seven groups on silicon. Between channels, a change in the insulator's conduction edge over the channel's valence edge was 0.68 eV off (root mean square), where 0.5 was allowed and predicting no change gives 0.70. A change of insulator was 0.69 eV off for electrons, against 0.64, and 0.87 for holes, against 0.92. Without silica, both were about twice as far off as predicting no change. Against internal photoemission, the conduction edges of insulators other than silica lay 0.5 eV too low on silicon, on average, and 0.5 eV too high on germanium. Barriers for holes were 0.7 eV too high on average, and Al₂O₃'s and HfO₂'s on silicon 0.9 to 2.3 eV too high. Nine of the alloy channels weren't compared, SiGe among them. The channel's gap, which the barrier for electrons subtracts, is unchecked, as are the density, the permittivity and the bonds.", "properties": {}}, "caveats": ["The potential feels no long-range field, and it sets where the ions near the interface end up, and so the interface's dipole. Melting eight pairs again in r²SCAN moved their mean barriers by up to 0.7 eV, and the standard errors leave that out.", "A stack has a gap if r²SCAN gives it over 0.3 eV at its one k-point. The others are averaged in, and the mean is unsound if they are the majority.", "By our own rule, a cell is partly crystallised if its cations' strongest Bragg peak is over half a perfect crystal's. Glassy ones have 0.15 to 0.4 of it, and some lie between.", "The hybrid's gaps of these glasses can miss those of real films by about 2 eV either way. Silica's is 9.9 eV against a measured 8.9 (Afanas'ev and Stesmans, 2000)."], "this_stack": {"electron_barrier_ev": 2.943, "hole_barrier_ev": 2.215, "r2scan_gap_at_one_k_point_ev": 1.76}, "mean_of_all_stacks": {"electron_barrier_ev": 3.283, "hole_barrier_ev": 1.877, "percent_with_a_gap": 70.0}, "partly_crystallised": false, "strongest_bragg_peak_of_the_cations": 0.194, "mean_atom_of_the_channel_faces": {"bonds_to_insulator_anions": 2.375, "bonds_to_insulator_cations": 0.188, "bonds_along_the_face": 0.0, "share_with_under_four_bonds": 0.0}, "largest_force_left_ev_angstrom": 0.086, "quench_ps": 13.8, "structure_from_learned_potential": {"lattice_angstrom": [[11.81, 0.0, 0.0], [0.0, 11.81, 0.0], [0.0, 0.0, 32.814]], "sites_fractional": [["In", 0.0007, 0.0025, 0.444], ["In", 0.283, 0.2794, 0.4511], ["In", 0.034, 0.5184, 0.4579], ["In", 0.2344, 0.7196, 0.4641], ["In", 0.5234, 0.007, 0.4424], ["In", 0.7481, 0.2505, 0.4445], ["In", 0.5305, 0.5359, 0.4579], ["In", 0.765, 0.7469, 0.4413], ["P", 0.1337, 0.3826, 0.4072], ["P", 0.3823, 0.1334, 0.4071], ["P", 0.1407, 0.8734, 0.4085], ["P", 0.3832, 0.6381, 0.4111], ["P", 0.6263, 0.3902, 0.4075], ["P", 0.879, 0.1324, 0.4014], ["P", 0.6374, 0.8734, 0.3998], ["P", 0.8933, 0.615, 0.4032], ["In", 0.009, 0.26, 0.36], ["In", 0.2526, 0.0027, 0.3613], ["In", 0.008, 0.7551, 0.3611], ["In", 0.2581, 0.5092, 0.3621], ["In", 0.5061, 0.2589, 0.3603], ["In", 0.7566, 0.0057, 0.3574], ["In", 0.4999, 0.7522, 0.3597], ["In", 0.7559, 0.504, 0.3597], ["P", 0.125, 0.125, 0.3149], ["P", 0.375, 0.375, 0.3149], ["P", 0.125, 0.625, 0.3149], ["P", 0.375, 0.875, 0.3149], ["P", 0.625, 0.125, 0.3149], ["P", 0.875, 0.375, 0.3149], ["P", 0.625, 0.625, 0.3149], ["P", 0.875, 0.875, 0.3149], ["In", 0.0, 0.0, 0.2699], ["In", 0.25, 0.25, 0.2699], ["In", 0.0, 0.5, 0.2699], ["In", 0.25, 0.75, 0.2699], ["In", 0.5, 0.0, 0.2699], ["In", 0.75, 0.25, 0.2699], ["In", 0.5, 0.5, 0.2699], ["In", 0.75, 0.75, 0.2699], ["P", 0.125, 0.375, 0.2249], ["P", 0.375, 0.125, 0.2249], ["P", 0.125, 0.875, 0.2249], ["P", 0.375, 0.625, 0.2249], ["P", 0.625, 0.375, 0.2249], ["P", 0.875, 0.125, 0.2249], ["P", 0.625, 0.875, 0.2249], ["P", 0.875, 0.625, 0.2249], ["In", 0.0, 0.25, 0.18], ["In", 0.25, 0.0, 0.18], ["In", 0.0, 0.75, 0.18], ["In", 0.25, 0.5, 0.18], ["In", 0.5, 0.25, 0.18], ["In", 0.75, 0.0, 0.18], ["In", 0.5, 0.75, 0.18], ["In", 0.75, 0.5, 0.18], ["P", 0.125, 0.125, 0.135], ["P", 0.375, 0.375, 0.135], ["P", 0.125, 0.625, 0.135], ["P", 0.375, 0.875, 0.135], ["P", 0.625, 0.125, 0.135], ["P", 0.875, 0.375, 0.135], ["P", 0.625, 0.625, 0.135], ["P", 0.875, 0.875, 0.135], ["In", 0.0019, 0.9989, 0.0866], ["In", 0.2529, 0.2466, 0.0895], ["In", 0.0019, 0.4996, 0.0914], ["In", 0.2519, 0.7514, 0.0899], ["In", 0.4944, 0.0054, 0.0904], ["In", 0.7396, 0.26, 0.0921], ["In", 0.5028, 0.5011, 0.0884], ["In", 0.7539, 0.7502, 0.0897], ["P", 0.1333, 0.3815, 0.0459], ["P", 0.3806, 0.1327, 0.0411], ["P", 0.1468, 0.8828, 0.0415], ["P", 0.3834, 0.6349, 0.0441], ["P", 0.6254, 0.3767, 0.0407], ["P", 0.8599, 0.1328, 0.051], ["P", 0.6268, 0.8844, 0.0489], ["P", 0.8876, 0.626, 0.0448], ["In", 0.9934, 0.2545, 0.0119], ["In", 0.2804, 0.0006, 0.9905], ["In", 0.0441, 0.7304, 0.0044], ["In", 0.2658, 0.5009, 0.0024], ["In", 0.5015, 0.2536, 0.9917], ["In", 0.7134, 0.0407, 0.005], ["In", 0.5129, 0.7645, 0.0012], ["In", 0.7644, 0.4986, 0.9997], ["Si", 0.7199, 0.953, 0.6527], ["N", 0.4276, 0.2517, 0.8294], ["Si", 0.3067, 0.7872, 0.7076], ["N", 0.9035, 0.1476, 0.7442], ["Si", 0.3699, 0.3994, 0.9192], ["N", 0.9197, 0.4998, 0.6425], ["O", 0.3555, 0.5099, 0.549], ["N", 0.3062, 0.8627, 0.8304], ["Si", 0.9686, 0.7801, 0.4984], ["O", 0.9758, 0.0834, 0.5833], ["N", 0.606, 0.2191, 0.8792], ["O", 0.3874, 0.2641, 0.9104], ["O", 0.103, 0.6031, 0.7801], ["O", 0.8155, 0.44, 0.5676], ["O", 0.2564, 0.1438, 0.717], ["N", 0.4093, 0.7543, 0.6746], ["N", 0.6718, 0.8209, 0.6426], ["O", 0.469, 0.8971, 0.4841], ["O", 0.7666, 0.371, 0.8282], ["O", 0.3537, 0.6532, 0.8404], ["Zr", 0.6093, 0.3041, 0.8222], ["Zr", 0.3184, 0.2597, 0.7812], ["Si", 0.0146, 0.837, 0.602], ["N", 0.4542, 0.6692, 0.6026], ["Zr", 0.1609, 0.6083, 0.9093], ["O", 0.6461, 0.2278, 0.6112], ["O", 0.9341, 0.9082, 0.843], ["Si", 0.6907, 0.1306, 0.5149], ["O", 0.1571, 0.617, 0.9726], ["O", 0.9137, 0.4688, 0.5007], ["O", 0.9139, 0.8775, 0.5699], ["O", 0.2806, 0.8404, 0.5191], ["O", 0.2182, 0.0774, 0.9388], ["Zr", 0.07, 0.4414, 0.7506], ["O", 0.786, 0.6552, 0.6849], ["O", 0.1506, 0.5588, 0.6318], ["O", 0.6318, 0.8027, 0.9454], ["N", 0.7394, 0.6188, 0.602], ["O", 0.5704, 0.4773, 0.8107], ["Si", 0.8916, 0.01, 0.7303], ["Zr", 0.4906, 0.8399, 0.6262], ["Si", 0.6272, 0.813, 0.7928], ["O", 0.7368, 0.5857, 0.7577], ["O", 0.334, 0.0597, 0.7873], ["Zr", 0.8467, 0.7232, 0.7443], ["Si", 0.2277, 0.472, 0.6571], ["N", 0.2296, 0.319, 0.512], ["O", 0.0217, 0.5195, 0.5689], ["O", 0.6588, 0.0949, 0.4676], ["O", 0.6759, 0.6305, 0.4786], ["O", 0.6087, 0.6098, 0.9787], ["Zr", 0.5293, 0.9336, 0.9179], ["O", 0.0661, 0.869, 0.5165], ["N", 0.4201, 0.3325, 0.7392], ["Si", 0.5603, 0.3129, 0.7312], ["Si", 0.0496, 0.87, 0.6877], ["O", 0.3586, 0.9544, 0.6312], ["O", 0.8001, 0.6252, 0.9492], ["O", 0.8708, 0.7046, 0.5204], ["O", 0.6398, 0.4287, 0.7347], ["Zr", 0.1977, 0.0108, 0.7481], ["O", 0.7187, 0.8454, 0.8284], ["O", 0.6965, 0.8086, 0.7509], ["Si", 0.2231, 0.938, 0.6335], ["O", 0.7009, 0.0097, 0.9042], ["O", 0.0302, 0.2358, 0.9376], ["Si", 0.949, 0.0588, 0.6332], ["O", 0.1769, 0.0697, 0.636], ["O", 0.2137, 0.3416, 0.6417], ["O", 0.3901, 0.3992, 0.9695], ["O", 0.3991, 0.1919, 0.6192], ["O", 0.8292, 0.943, 0.9758], ["O", 0.4421, 0.7035, 0.5217], ["O", 0.9758, 0.7782, 0.9491], ["Si", 0.0021, 0.936, 0.8012], ["O", 0.5827, 0.6105, 0.6639], ["Zr", 0.348, 0.4964, 0.7332], ["O", 0.9384, 0.5645, 0.7365], ["O", 0.007, 0.0235, 0.9188], ["O", 0.7771, 0.232, 0.6806], ["Si", 0.6675, 0.6705, 0.9392], ["Si", 0.011, 0.6126, 0.8179], ["O", 0.6361, 0.6226, 0.8949], ["O", 0.4279, 0.9042, 0.9667], ["Si", 0.0053, 0.1838, 0.7825], ["O", 0.5766, 0.1228, 0.5414], ["N", 0.8374, 0.769, 0.8913], ["O", 0.1082, 0.2674, 0.7678], ["O", 0.9155, 0.3697, 0.888], ["O", 0.5688, 0.2741, 0.6836], ["N", 0.9405, 0.3588, 0.7169], ["O", 0.9963, 0.3007, 0.5504], ["Si", 0.6069, 0.5511, 0.7677], ["N", 0.1565, 0.8708, 0.5917], ["O", 0.25, 0.4237, 0.7785], ["N", 0.9955, 0.9216, 0.6437], ["O", 0.7947, 0.9776, 0.6967], ["Zr", 0.819, 0.4848, 0.707], ["O", 0.3983, 0.4217, 0.4759], ["Si", 0.8976, 0.3677, 0.8391], ["Si", 0.3452, 0.7752, 0.8677], ["Si", 0.9054, 0.2936, 0.9283], ["O", 0.5202, 0.9031, 0.7948], ["O", 0.9911, 0.5833, 0.9104], ["Si", 0.0859, 0.1044, 0.9464], ["O", 0.8102, 0.1952, 0.9214], ["O", 0.2678, 0.6727, 0.7343], ["O", 0.0284, 0.986, 0.7155], ["O", 0.9817, 0.7715, 0.7086], ["O", 0.8962, 0.8624, 0.4672], ["N", 0.1955, 0.8661, 0.6814], ["Si", 0.46, 0.1922, 0.8756], ["Zr", 0.2229, 0.7331, 0.7926], ["O", 0.7505, 0.2517, 0.5073], ["O", 0.0545, 0.6931, 0.4745], ["O", 0.2469, 0.4615, 0.9129], ["N", 0.0694, 0.0596, 0.7941], ["Si", 0.9458, 0.4238, 0.546], ["O", 0.9468, 0.25, 0.8204], ["Zr", 0.5296, 0.1124, 0.5993], ["N", 0.318, 0.8721, 0.7507], ["O", 0.4578, 0.4718, 0.8918], ["Si", 0.6962, 0.6809, 0.648], ["O", 0.4739, 0.8975, 0.5658], ["O", 0.2619, 0.7458, 0.9053], ["O", 0.5908, 0.0103, 0.6445], ["Zr", 0.2721, 0.1933, 0.6574], ["O", 0.0567, 0.135, 0.4798], ["O", 0.0732, 0.1016, 0.9958], ["Zr", 0.5164, 0.5939, 0.8552], ["Si", 0.9067, 0.683, 0.9227], ["O", 0.9755, 0.4736, 0.8201], ["Si", 0.6799, 0.1473, 0.9156], ["Si", 0.1776, 0.9125, 0.5423], ["Si", 0.3838, 0.9287, 0.7939], ["O", 0.5854, 0.6819, 0.8031], ["N", 0.8998, 0.7001, 0.8088], ["O", 0.2089, 0.5448, 0.4882], ["N", 0.8075, 0.0261, 0.6199], ["O", 0.8911, 0.9206, 0.7682], ["O", 0.0989, 0.8488, 0.7842], ["N", 0.6064, 0.1301, 0.9613], ["O", 0.6134, 0.233, 0.767], ["Si", 0.4467, 0.6238, 0.6527], ["O", 0.9998, 0.7057, 0.6114], ["N", 0.3619, 0.515, 0.667], ["Si", 0.8595, 0.0052, 0.5718], ["O", 0.7852, 0.0389, 0.5332], ["O", 0.2024, 0.0454, 0.5404], ["O", 0.178, 0.4654, 0.7044], ["Si", 0.0208, 0.5689, 0.616], ["O", 0.5767, 0.5448, 0.5416], ["Si", 0.9025, 0.2312, 0.7012], ["Si", 0.8009, 0.4933, 0.6152], ["Si", 0.2953, 0.4508, 0.5093], ["Zr", 0.868, 0.9323, 0.9209], ["Zr", 0.7436, 0.5918, 0.5372], ["Si", 0.8431, 0.7956, 0.8416], ["Zr", 0.1155, 0.1934, 0.5295], ["Si", 0.4577, 0.6033, 0.557], ["O", 0.9729, 0.1609, 0.6646], ["O", 0.451, 0.0565, 0.8869], ["O", 0.8786, 0.3638, 0.9706], ["O", 0.4877, 0.5808, 0.7458], ["O", 0.4749, 0.796, 0.8835], ["O", 0.7179, 0.4161, 0.6456], ["Si", 0.6765, 0.2847, 0.6536], ["O", 0.1077, 0.662, 0.8496], ["Si", 0.4247, 0.841, 0.5246]]}, "structure_after_r2scan": {"lattice_angstrom": [[11.81, 0.0, 0.0], [0.0, 11.81, 0.0], [0.0, 0.0, 32.814]], "sites_fractional": [["In", 0.9997, 0.9949, 0.4432], ["In", 0.2705, 0.27, 0.4506], ["In", 0.0236, 0.5142, 0.4581], ["In", 0.2286, 0.7118, 0.4636], ["In", 0.5145, 0.0005, 0.4423], ["In", 0.7464, 0.2442, 0.445], ["In", 0.5225, 0.5255, 0.461], ["In", 0.7587, 0.7421, 0.4404], ["P", 0.1268, 0.3795, 0.4072], ["P", 0.3771, 0.1296, 0.4067], ["P", 0.1404, 0.8665, 0.4084], ["P", 0.38, 0.6318, 0.4122], ["P", 0.6241, 0.386, 0.4088], ["P", 0.8778, 0.1276, 0.4017], ["P", 0.6309, 0.8691, 0.3997], ["P", 0.8899, 0.6127, 0.4027], ["In", 0.0061, 0.2563, 0.3598], ["In", 0.2499, 0.9992, 0.3611], ["In", 0.0058, 0.753, 0.3609], ["In", 0.2553, 0.5056, 0.3628], ["In", 0.5041, 0.2564, 0.361], ["In", 0.7526, 0.002, 0.358], ["In", 0.4944, 0.7466, 0.36], ["In", 0.7521, 0.5, 0.3601], ["P", 0.125, 0.125, 0.3149], ["P", 0.375, 0.375, 0.3149], ["P", 0.125, 0.625, 0.3149], ["P", 0.375, 0.875, 0.3149], ["P", 0.625, 0.125, 0.3149], ["P", 0.875, 0.375, 0.3149], ["P", 0.625, 0.625, 0.3149], ["P", 0.875, 0.875, 0.3149], ["In", 0.0, 0.0, 0.2699], ["In", 0.25, 0.25, 0.2699], ["In", 0.0, 0.5, 0.2699], ["In", 0.25, 0.75, 0.2699], ["In", 0.5, 0.0, 0.2699], ["In", 0.75, 0.25, 0.2699], ["In", 0.5, 0.5, 0.2699], ["In", 0.75, 0.75, 0.2699], ["P", 0.125, 0.375, 0.2249], ["P", 0.375, 0.125, 0.2249], ["P", 0.125, 0.875, 0.2249], ["P", 0.375, 0.625, 0.2249], ["P", 0.625, 0.375, 0.2249], ["P", 0.875, 0.125, 0.2249], ["P", 0.625, 0.875, 0.2249], ["P", 0.875, 0.625, 0.2249], ["In", 0.0, 0.25, 0.18], ["In", 0.25, 0.0, 0.18], ["In", 0.0, 0.75, 0.18], ["In", 0.25, 0.5, 0.18], ["In", 0.5, 0.25, 0.18], ["In", 0.75, 0.0, 0.18], ["In", 0.5, 0.75, 0.18], ["In", 0.75, 0.5, 0.18], ["P", 0.125, 0.125, 0.135], ["P", 0.375, 0.375, 0.135], ["P", 0.125, 0.625, 0.135], ["P", 0.375, 0.875, 0.135], ["P", 0.625, 0.125, 0.135], ["P", 0.875, 0.375, 0.135], ["P", 0.625, 0.625, 0.135], ["P", 0.875, 0.875, 0.135], ["In", 0.9994, 0.9996, 0.0863], ["In", 0.2501, 0.2481, 0.0889], ["In", 0.0005, 0.5001, 0.0905], ["In", 0.2496, 0.7517, 0.0893], ["In", 0.4927, 0.0053, 0.0901], ["In", 0.7394, 0.2599, 0.0922], ["In", 0.5001, 0.5021, 0.0882], ["In", 0.7525, 0.7507, 0.0892], ["P", 0.1273, 0.378, 0.0439], ["P", 0.3728, 0.1285, 0.0408], ["P", 0.1386, 0.8794, 0.0408], ["P", 0.3753, 0.6294, 0.0434], ["P", 0.62, 0.3736, 0.0415], ["P", 0.8553, 0.1301, 0.0504], ["P", 0.6215, 0.8808, 0.0485], ["P", 0.8803, 0.622, 0.0437], ["In", 0.9862, 0.2509, 0.0095], ["In", 0.269, 0.997, 0.99], ["In", 0.0348, 0.727, 0.0028], ["In", 0.2581, 0.4971, 0.9992], ["In", 0.4951, 0.2508, 0.9929], ["In", 0.7055, 0.0396, 0.0048], ["In", 0.5063, 0.7581, 0.0016], ["In", 0.7554, 0.4925, 0.999], ["Si", 0.6998, 0.9316, 0.6519], ["N", 0.4088, 0.2334, 0.8291], ["Si", 0.2879, 0.7654, 0.7073], ["N", 0.8871, 0.1298, 0.7431], ["Si", 0.3575, 0.386, 0.9193], ["N", 0.8953, 0.4728, 0.6389], ["O", 0.3443, 0.5034, 0.5474], ["N", 0.2919, 0.8438, 0.828], ["Si", 0.9595, 0.7754, 0.4969], ["O", 0.9562, 0.0609, 0.5827], ["N", 0.5859, 0.2058, 0.879], ["O", 0.3669, 0.2498, 0.9109], ["O", 0.0835, 0.5844, 0.7786], ["O", 0.7947, 0.4211, 0.5639], ["O", 0.2383, 0.1165, 0.7126], ["N", 0.3884, 0.7316, 0.6735], ["N", 0.6509, 0.7993, 0.6433], ["O", 0.4539, 0.897, 0.4852], ["O", 0.7487, 0.3457, 0.8258], ["O", 0.3284, 0.6349, 0.8451], ["Zr", 0.5901, 0.2812, 0.8206], ["Zr", 0.3001, 0.2393, 0.7814], ["Si", 0.9958, 0.8128, 0.6012], ["N", 0.4407, 0.6564, 0.601], ["Zr", 0.1473, 0.5981, 0.9079], ["O", 0.6364, 0.1974, 0.61], ["O", 0.9193, 0.888, 0.842], ["Si", 0.6829, 0.1158, 0.5128], ["O", 0.1473, 0.615, 0.9715], ["O", 0.8943, 0.4574, 0.4982], ["O", 0.8973, 0.8545, 0.5684], ["O", 0.2669, 0.8331, 0.52], ["O", 0.2024, 0.0627, 0.9371], ["Zr", 0.0583, 0.4213, 0.7502], ["O", 0.7672, 0.629, 0.6826], ["O", 0.128, 0.5277, 0.6305], ["O", 0.618, 0.7902, 0.9446], ["N", 0.7208, 0.6011, 0.5991], ["O", 0.5558, 0.4562, 0.8076], ["Si", 0.8716, 0.9914, 0.7297], ["Zr", 0.4706, 0.8243, 0.6279], ["Si", 0.6048, 0.8035, 0.7938], ["O", 0.7135, 0.5588, 0.7562], ["O", 0.312, 0.0433, 0.785], ["Zr", 0.8188, 0.6971, 0.7432], ["Si", 0.2114, 0.4449, 0.6552], ["N", 0.2197, 0.3115, 0.5119], ["O", 0.0007, 0.498, 0.5665], ["O", 0.6543, 0.0871, 0.4647], ["O", 0.6697, 0.6255, 0.4771], ["O", 0.5937, 0.6001, 0.9789], ["Zr", 0.5123, 0.9211, 0.9181], ["O", 0.052, 0.8696, 0.5151], ["N", 0.4026, 0.3075, 0.7377], ["Si", 0.5402, 0.2767, 0.7291], ["Si", 0.0258, 0.8455, 0.6876], ["O", 0.3346, 0.935, 0.634], ["O", 0.7817, 0.6089, 0.9473], ["O", 0.8614, 0.695, 0.5169], ["O", 0.6225, 0.3922, 0.7312], ["Zr", 0.1773, 0.9898, 0.7455], ["O", 0.7027, 0.8355, 0.8275], ["O", 0.6736, 0.7863, 0.7517], ["Si", 0.1991, 0.9145, 0.6342], ["O", 0.6818, 0.9992, 0.9054], ["O", 0.0152, 0.2228, 0.935], ["Si", 0.9289, 0.0331, 0.6321], ["O", 0.1517, 0.046, 0.6354], ["O", 0.2016, 0.3139, 0.6399], ["O", 0.3863, 0.3904, 0.9692], ["O", 0.3842, 0.1648, 0.6136], ["O", 0.8151, 0.9343, 0.976], ["O", 0.4315, 0.7009, 0.5212], ["O", 0.9516, 0.7686, 0.9493], ["Si", 0.9839, 0.9155, 0.7997], ["O", 0.5636, 0.5877, 0.6618], ["Zr", 0.3334, 0.4734, 0.7307], ["O", 0.9186, 0.5399, 0.7349], ["O", 0.9884, 0.0094, 0.9192], ["O", 0.7645, 0.2376, 0.6809], ["Si", 0.6489, 0.6565, 0.9378], ["Si", 0.99, 0.5937, 0.8158], ["O", 0.6122, 0.6077, 0.8943], ["O", 0.4177, 0.8995, 0.9688], ["Si", 0.99, 0.1635, 0.7816], ["O", 0.5655, 0.1077, 0.5375], ["N", 0.8183, 0.7523, 0.8903], ["O", 0.0954, 0.2467, 0.7683], ["O", 0.8984, 0.3573, 0.8859], ["O", 0.5519, 0.2393, 0.6814], ["N", 0.939, 0.3372, 0.7144], ["O", 0.978, 0.2817, 0.5457], ["Si", 0.5914, 0.5043, 0.7609], ["N", 0.1371, 0.8497, 0.591], ["O", 0.2366, 0.4068, 0.7771], ["N", 0.9745, 0.896, 0.643], ["O", 0.7734, 0.9619, 0.6958], ["Zr", 0.8141, 0.4566, 0.7015], ["O", 0.387, 0.4118, 0.4747], ["Si", 0.8798, 0.3475, 0.8371], ["Si", 0.3248, 0.7639, 0.8682], ["Si", 0.8906, 0.2818, 0.9265], ["O", 0.5043, 0.9021, 0.7924], ["O", 0.9788, 0.5722, 0.9131], ["Si", 0.0705, 0.0919, 0.945], ["O", 0.7945, 0.1848, 0.9196], ["O", 0.253, 0.6507, 0.7344], ["O", 0.0069, 0.9637, 0.7142], ["O", 0.9555, 0.7496, 0.7088], ["O", 0.889, 0.857, 0.4652], ["N", 0.1724, 0.8407, 0.6817], ["Si", 0.4401, 0.1782, 0.8763], ["Zr", 0.2058, 0.7145, 0.7922], ["O", 0.7463, 0.236, 0.5079], ["O", 0.0493, 0.6888, 0.4751], ["O", 0.2345, 0.4513, 0.9173], ["N", 0.0521, 0.0385, 0.7925], ["Si", 0.9245, 0.4039, 0.5427], ["O", 0.9322, 0.2298, 0.8198], ["Zr", 0.5164, 0.0866, 0.5949], ["N", 0.3007, 0.8536, 0.7491], ["O", 0.4418, 0.4513, 0.8892], ["Si", 0.6767, 0.6587, 0.6462], ["O", 0.458, 0.8936, 0.5671], ["O", 0.2342, 0.7438, 0.9045], ["O", 0.5709, 0.9891, 0.6436], ["Zr", 0.2593, 0.1631, 0.6536], ["O", 0.068, 0.1281, 0.4763], ["O", 0.0621, 0.0955, 0.9946], ["Zr", 0.4978, 0.5776, 0.8522], ["Si", 0.8893, 0.6698, 0.9223], ["O", 0.956, 0.4535, 0.8172], ["Si", 0.6633, 0.138, 0.9155], ["Si", 0.1623, 0.9027, 0.5433], ["Si", 0.3661, 0.9139, 0.7918], ["O", 0.5468, 0.6872, 0.8092], ["N", 0.8774, 0.6803, 0.8075], ["O", 0.1999, 0.5371, 0.4868], ["N", 0.7876, 0.0, 0.6183], ["O", 0.8706, 0.9034, 0.7678], ["O", 0.0805, 0.8275, 0.7827], ["N", 0.5972, 0.129, 0.9625], ["O", 0.5922, 0.2014, 0.766], ["Si", 0.4286, 0.6036, 0.6503], ["O", 0.9823, 0.6809, 0.6107], ["N", 0.344, 0.4939, 0.6641], ["Si", 0.842, 0.9826, 0.5704], ["O", 0.7707, 0.0176, 0.5312], ["O", 0.1906, 0.0351, 0.5434], ["O", 0.1651, 0.44, 0.7029], ["Si", 0.0002, 0.5432, 0.614], ["O", 0.562, 0.536, 0.5353], ["Si", 0.89, 0.2124, 0.7], ["Si", 0.775, 0.4716, 0.6115], ["Si", 0.285, 0.4424, 0.5081], ["Zr", 0.8496, 0.9178, 0.921], ["Zr", 0.7366, 0.5817, 0.5337], ["Si", 0.8246, 0.7793, 0.8405], ["Zr", 0.1102, 0.1846, 0.5284], ["Si", 0.4466, 0.5958, 0.5547], ["O", 0.9485, 0.1359, 0.6632], ["O", 0.4316, 0.0433, 0.888], ["O", 0.8668, 0.3526, 0.9689], ["O", 0.4748, 0.5561, 0.7442], ["O", 0.4506, 0.7878, 0.8861], ["O", 0.6859, 0.3966, 0.6393], ["Si", 0.6579, 0.264, 0.6511], ["O", 0.0855, 0.642, 0.8482], ["Si", 0.4104, 0.8377, 0.5251]]}, "definitions": "The barrier for holes is the channel's valence edge less the insulator's, and that for electrons is the insulator's conduction edge less the channel's. By our own rule, the glass's valence edge passes over one filled level for every 20 anions, which in oxides usually puts it 0.2 to 0.7 eV under the highest, and with nitrogen can put it further. Its conduction edge passes over up to as many empty levels that are spread over fewer than ten atoms.", "run_times": ["r²SCAN and HSE06 on the channel's crystal in our DFT code (8 atoms): 28 s on 16 vCPUs (AMD EPYC).", "melt, quench and vibrations of the glass with PET-MAD, 6 runs (113 atoms): 938 to 1,040 s each on 4 vCPUs (Intel Xeon).", "r²SCAN relaxation of the glass in our DFT code, 6 runs (113 atoms): 189 to 367 s each on 16 vCPUs (AMD EPYC).", "levels of the glass in our DFT code, once with HSE06 and twice with dielectric-dependent PBE0, 6 runs (113 atoms): 261 to 456 s each on 16 vCPUs (AMD EPYC, Intel Xeon).", "melt and quench of the insulator on the channel with PET-MAD, 10 runs (257 atoms): 576 to 1,178 s each on 16 vCPUs (AMD EPYC, Intel Xeon).", "r²SCAN relaxation of the stack in our DFT code, 10 runs (257 atoms): 259 to 619 s each on 16 vCPUs (AMD EPYC, Intel Xeon)."]}